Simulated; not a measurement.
{"formula": "SbAsSe3", "space_group": "Pnma", "property": "point defect", "of": {"defect": "Sb on As's site"}, "method": {"name": "HSE06 supercell at one k-point, with the atoms held where r²SCAN+rVV10 left them after a search in PBEsol, and corrected for its size", "program": "VASP 6.6.1, with our DFT code for the band gap and the permittivities, and pydefect 0.10.1 for the correction"}, "notes": ["Charges from +2 to −2 were calculated, in a supercell of 60 atoms whose images lie 9.6 Å apart. There, at one mean-value k-point, away from Γ, VASP relaxed 15 defect structures with PBEsol, and then, with r²SCAN+rVV10, the best at each charge that the defect held. A relaxation stops, often at its first step in the second functional, once it is predicted to gain under 4 meV more in the first or 8 meV in the second, and that gain is counted. One that runs out of steps may have up to 50 meV left. The size correction (after Kumagai and Oba) uses a static permittivity of 23 to 132 by axis.", "An electron that might trap itself beside it wasn't sought. Only the nearest neighbours are listed, so longer bonds may be left out.", "The remaining notes are on the crystal's structure and ground state.", "Without spin–orbit coupling, a narrow gap in r²SCAN+rVV10 of a compound of Sb, Te, Hg or Tl can be too wide as well as too narrow."], "values": {"host_band_gap_eV": 0.93, "stable_charges": [0], "transition_levels": []}, "structure": {"cell": {"a": 9.62, "b": 3.872, "c": 13.866}, "sites": [["Sb", "4c", 0.0293, 0.25, 0.1361], ["As", "4c", 0.1468, 0.25, 0.555], ["Se", "4c", 0.1656, 0.25, 0.9725], ["Se", "4c", 0.2991, 0.25, 0.7099], ["Se", "4c", 0.5023, 0.25, 0.1199]], "relaxed_in": "r²SCAN+rVV10", "starting_structure": "a calculated one from the Alexandria database"}, "ground_state": {"method": "r²SCAN+rVV10", "program": "our DFT code", "energy_above_hull_meV_per_atom": 14, "magnetic_order": "none"}, "notes_on_the_results": {"notes": ["VASP then ran HSE06 on one of the defect's structures and on the perfect cell, with the atoms held. Those are the states that were stable in r²SCAN or might become so, and the hybrid hasn't tested any other charge. The valence-band top is the perfect cell's highest level, moved by r²SCAN's step from its k-point to the true top, and the gap of 0.9 eV is HSE06's by our DFT code. These values leave out spin–orbit coupling, which narrows the ground state's gap by 0.03 eV.", "The defect is neutral at every Fermi level, with no level found in the gap. No positive state was found to be stable in the gap. No negative state was found to be stable in the gap.", "Counting from the valence-band top, the study from r²SCAN+rVV10's energies, in the same gap, has no level in the gap.", "At a charge of 0, it has 6 Se at 2.71 to 2.94 Å, where As had 6 Se at 2.57 to 2.88 Å."], "on_the_method": {"known_error": "This sort of defect wasn't checked systematically, but donors' levels deeper than 0.1 eV were 0.3 eV from measured ones on average, and anion vacancies' 0.5 eV."}}, "run_times": {"this_property": ["Our DFT code, r²SCAN single point, 2 runs (20 atoms): 14 s (20 k-points) and 42 s (72 k-points) on 4 vCPUs.", "Our DFT code, r²SCAN single point with band energies (20 atoms, 48 k-points, bands at 75 k-points): 3 s on one H100 GPU.", "Our DFT code, r²SCAN single point with band energies, 4 runs (20 atoms, 48 k-points): from 17 s (bands at 17 k-points) to 67 s (bands at 24 k-points) on 4 vCPUs, summing to 2.1 min.", "Our DFT code, HSE06 single point with band energies (20 atoms, 32 k-points, bands at 9 k-points): 10 min on 32 vCPUs (Intel Xeon).", "Our DFT code, r²SCAN single point with band energies (20 atoms, 48 k-points, bands at 4 k-points): 35 s on 4 vCPUs (Intel Xeon 6975P-C).", "Our DFT code, r²SCAN DFPT Γ-point phonons, permittivity and Born charges with their ground state (20 atoms, 72 k-points, further k-points of its own for the field's response): 14 s on one H100 GPU.", "pydefect, finite-size charge corrections, 13 runs: 2 to 4 s each on 4 vCPUs (AMD EPYC), summing to 33 s.", "Its runs, timed or not, include those on the perfect crystal, and the semilocal search for the defect's structures."]}}